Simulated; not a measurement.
{"formula": "NaSmP2S6", "space_group": "P2_1/c", "property": "relaxed structure and ground state", "method": {"name": "vdW-DF3-opt2", "program": "VASP 6.6.1", "in_general": "The crystal is relaxed with density functional theory in VASP, a plane-wave PAW code, using vdW-DF3-opt2, a nonlocal van der Waals functional, with spin. DFT starts from a learned potential's guess (PET-MAD or PET-OMat) where that lies near the starting structure, and from the starting structure too where the guess goes far. A few collinear magnetic orders are tried wherever a moment survives, and the relaxation keeps the starting symmetry unless such an order lowers it. All this is at 0 K, for perfectly ordered crystals, without zero-point energy, spin–orbit coupling or a Hubbard U. VASP gives the energies, forces and stresses, and our own optimiser moves the atoms and the cell, with the stress corrected for the finite cutoff.", "caveats": ["Sm's empty 4f level may really lie below the conduction band, and narrow the gap.", "Holding 4f in the core can leave false steps in formation energy against La and Lu, which keep it in the valence. We haven't measured them in vdW-DF3-opt2. A frozen 4f shell overstates the lanthanides' contraction. In our r²SCAN tests against measured cells, insulators' volumes were typically 2% too large with Pr or Nd and 1 to 2% too small with Dy to Tm, against 0.5% too large with Y, La or Lu.", "Our PAW files hold the 4f electrons of Sm in the core, as those of a trivalent ion, so its 4f moments and levels are left out unless a method treats that shell by name."]}, "notes": ["Sm is calculated as trivalent, with its 4f electrons held in the core, so their moment and levels are left out."], "structure": {"cell": {"a": 11.526, "b": 7.294, "c": 11.007, "beta": 111.66}, "sites": [["Na", "4e", 0.1429, 0.1101, 0.3776], ["Sm", "4e", 0.3447, 0.6104, 0.5885], ["P", "4e", 0.1894, 0.6161, 0.2456], ["P", "4e", 0.3232, 0.1041, 0.7488], ["S", "4e", 0.0842, 0.5045, 0.3371], ["S", "4e", 0.1149, 0.7004, 0.057], ["S", "4e", 0.2128, 0.2022, 0.1292], ["S", "4e", 0.3054, 0.6812, 0.852], ["S", "4e", 0.4076, 0.1907, 0.9384], ["S", "4e", 0.4506, 0.5224, 0.1852]], "relaxed_in": "vdW-DF3-opt2", "starting_structure": "a measured one from the Crystallography Open Database", "before_relaxation": {"space_group": "P2_1/c", "cell": {"a": 11.579, "b": 7.299, "c": 11.072, "beta": 111.3}, "sites": [["Na", "4e", 0.1397, 0.109, 0.3791], ["Sm", "4e", 0.3461, 0.6099, 0.5906], ["P", "4e", 0.1927, 0.6145, 0.2493], ["P", "4e", 0.3232, 0.1036, 0.7495], ["S", "4e", 0.0879, 0.5068, 0.3385], ["S", "4e", 0.1191, 0.7004, 0.0651], ["S", "4e", 0.216, 0.2029, 0.1333], ["S", "4e", 0.307, 0.6853, 0.8547], ["S", "4e", 0.407, 0.1877, 0.9356], ["S", "4e", 0.4491, 0.5197, 0.1857]]}}, "values": {"volume_Å3_per_atom": 21.5, "density_g_per_cm3": 3.3, "formation_energy_eV_per_atom": -0.984, "band_gap_eV": 2.69, "least_direct_gap_eV": 2.75, "magnetic_order_without_4f_moments": "none"}, "measured": ["Measured at an unlisted temperature: a = 11.579 Å, b = 7.299 Å, c = 11.072 Å and β = 111.30° (Goh et al., Journal of Solid State Chemistry 160, 195, 2001; COD 1526110). The relaxed volume is 1.4% smaller. In the measured cell, the relaxed fractional coordinates put every atom within 0.09 Å of its measured place."], "notes_on_the_results": {"notes": ["Relaxed NaSmP₂S₆: space group P2_1/c, 40 atoms in the primitive cell, 21.50 Å³ per atom, 3.30 g/cm³", "Neighbours: Na has 8 S at 2.91 to 3.37 Å [1 more S at 4.01 Å]. Sm has 9 S at 2.87 to 3.34 Å. P1 and P2 have 3 S at 2.01 to 2.06 Å and 1 P at 2.22 Å. S1 has 1 P at 2.01 Å, 2 Na at 2.91 and 2.95 Å and 1 Sm at 3.34 Å. S2 and S3 have 1 P at 2.03 Å, 1 Sm at 2.87 to 2.89 Å and 2 Na at 2.92 to 3.37 Å. S4 and S5 have 1 P at 2.05 Å, 2 Sm at 2.90 to 3.14 Å and 1 Na at 2.91 to 3.22 Å. S6 has 1 P at 2.06 Å and 2 Sm at 2.89 and 2.97 Å. The shortest Sm–P distance is 3.53 Å and Na–P 3.56 Å.", "Formation energy: −0.984 eV per atom, from bcc Na (space group Im-3m), rhombohedral Sm (space group R-3m), black P (space group Cmce; measured enthalpies usually start from red P or else from white P, which lies higher) and orthorhombic S₈ (space group Fddd).", "Holding 4f in the core can leave false steps in formation energy against La and Lu, which keep it in the valence. We haven't measured them in vdW-DF3-opt2. A frozen 4f shell overstates the lanthanides' contraction. In our r²SCAN tests against measured cells, insulators' volumes were typically 2% too large with Pr or Nd and 1 to 2% too small with Dy to Tm, against 0.5% too large with Y, La or Lu. Sm's empty 4f level may really lie below the conduction band, and narrow the gap.", "Magnetism: no moments survive from a start with parallel spins. Sm's 4f moment is left out, since its 4f electrons are held in the core.", "Band gap (vdW-DF3-opt2): 2.69 eV, indirect, from a point near k = (0.35, 0.3, −0.41) to a point near k = (0.11, 0, −0.25). At their nearest, the two edges' k-points lie 0.29 Å⁻¹ apart. The least direct gap is 2.75 eV, at Γ. Here k is in the reciprocal axes of the conventional cell."]}, "run_times": {"this_calculation": ["The learned potential PET-OMat, first guess at the structure, which DFT may not use (40 atoms): 16 s on 4 vCPUs (AMD EPYC).", "VASP, vdW-DF3-opt2 single point, 2 runs (40 atoms): 1.9 min (9 k-points, spin-polarised, light settings) and 3.2 min (24 k-points) on 32 vCPUs (Intel Xeon).", "The learned potential PET-OMat, finite-difference Hessian to precondition DFT's relaxation (40 atoms): 12 s on 4 vCPUs (AMD EPYC).", "VASP, vdW-DF3-opt2 relaxation (40 atoms, 9 k-points, 5 steps): 8.2 min on 32 vCPUs (Intel Xeon).", "VASP, vdW-DF3-opt2 single point with band energies (40 atoms, 12 k-points, bands at 106 k-points): 12 min on 32 vCPUs (Intel Xeon).", "Together these used 13 vCPU-hours."]}}